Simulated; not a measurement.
{"fragment": "H2", "formula": "H2", "face": "tetragonal MoSi₂(110)", "about": "Part of a network of reactions for the thermal atomic layer deposition of MoSi2 on itself. The slab was cut from the crystal at rev-vdW-DF2's lattice (a = 3.215, c = 7.867 Å), and is 6.8 Å thick, with its lowest 50% of atoms held and Mo and Si outermost. In rev-vdW-DF2 its surface energy is 8% above that of the lowest face that was tried, (112), at chemical potentials midway between those of the film's equilibria with its two neighbouring solids. In rev-vdW-DF2's tests of this slab with Cl, CO and an adatom, a finer k-mesh than the energies' moved an energy of adsorption by up to 0.005 eV (0.2%), a wider cell (where the site was the same) by 0.007 eV (0.3%), and more held layers by 0.04 eV (2.1%), where the percentages are of those energies' mean size. The film is taken to be this form of the crystal, though it may grow in another, or be amorphous.", "method": "Plane-wave PAW DFT. rev-vdW-DF2 made the structures and vibrations, from starts that learned potentials proposed, and r²SCAN+rVV10, optB88-vdW and RPBE are single points on those structures. optB88-vdW is close kin to rev-vdW-DF2, so their agreement shows little, and RPBE has no dispersion, so it binds large fragments too weakly. A star marks what is adsorbed. Each fragment is alone in its cell on a clean face, where a film that grows is crowded and rough. Energies are electronic, with no zero-point energy unless they say so. The slab is Mo28Si56, with its lowest 42 atoms held, in a cell of 1.25 nm² by 25 Å, with a dipole correction. Its k-mesh is 2×2 shifted for structures and 3×3 for energies, which are extrapolated from a Gaussian smearing of 0.2 eV. Each energy had a search for lower electronic states. rev-vdW-DF2's also tested for a magnet, and the other methods have spin only where it found one. Free molecules and solids were relaxed in rev-vdW-DF2 too, in cells and meshes of their own, and each method has one cutoff for them and the slab. Atoms count as bonded within 1.22 times the sum of their covalent radii plus 0.1 Å, and hollows of different stacking aren't told apart. Wavenumbers are with the slab held still, so by the reduced mass the stretch of a bond to one of its atoms is too low, by up to about half where that atom is much the lighter.", "search": "The learned potential PET-MAD relaxed 40 starts, which were made by bringing the free molecule down onto the face, and as that could put its centre on the slab, 24 more that were docked. It then tried 16 changes to the lowest. Another learned potential relaxed 48 more starts. DFT relaxed 2 of the proposed structures.", "known_errors": ["Against 9 binding energies of H, O and small molecules on Ru, Rh and Ir, derived from measurements, the mean absolute error was 0.33 eV (29% of the mean size) in rev-vdW-DF2, 0.49 (43%) in r²SCAN+rVV10, 0.33 (29%) in optB88-vdW and 0.29 (25%) in RPBE. In rev-vdW-DF2, all of them were too strong. RPBE's error is mostly that of NH₃ and two alkanes, which it binds too weakly or not at all. In rev-vdW-DF2, 7 differences between them of over 0.2 eV (0.61 on average) were 25% off, and 100% had the right sign. So rev-vdW-DF2 missed our pass mark (0.2 eV and 25%, with differences under 50% off and 85% right in sign). Trends between faces are barely tested. No measured case had a halogen, a precursor or a large ligand, or was on Mo or a compound.", "A random 75 early fragments were searched again, about three times as hard and from another seed. In rev-vdW-DF2 that found a state over 0.1 eV lower (3% of a mean formation energy) in 6 of them, by at most 0.8 eV. The larger ones among them had had about 50 to 65 starts on PET-MAD, where later ones have 112."], "adsorption_energy_eV": {"reaction": "H2(g) → H2*", "rev-vdW-DF2": -0.61, "r²SCAN+rVV10": -0.69, "optB88-vdW": -0.55, "RPBE": -0.38, "range": "0.31 eV, 56% of their mean size (0.14 eV without RPBE)", "signs": "agree"}, "desorption": {"about": "Whole, by detailed balance with an ideal gas, assuming that every collision sticks with no barrier, on 15 sites a nm². It may react sooner. The adsorbate's atoms vibrate harmonically on a rigid slab, with imaginary modes and those under 50 cm⁻¹ raised to that, which understates the entropy of what is loosely bound.", "°C": [200, 300, 400], "rev-vdW-DF2_zero_point_change_on_adsorbing_eV": 0.11, "free_energy_of_adsorption_at_10_Pa_eV": {"rev-vdW-DF2": [0.36, 0.56, 0.75], "r²SCAN+rVV10": [0.28, 0.47, 0.67], "optB88-vdW": [0.42, 0.62, 0.81], "RPBE": [0.6, 0.79, 0.98]}, "log10_rate_constant_per_s": {"rev-vdW-DF2": [8.6, 9.6, 10.3], "r²SCAN+rVV10": [7.7, 8.9, 9.7], "optB88-vdW": [9.3, 10.1, 10.7], "RPBE": [11.1, 11.6, 12.0], "range": [3.4, 2.7, 2.3], "range_without_RPBE": [1.6, 1.2, 1.0]}}, "in_rev-vdW-DF2": {"bonded": "H to 1 Mo (×2)", "bonds_to_the_slab_Å": {"H1–Mo(s)": [1.9], "H2–Mo(s)": [1.9]}, "own_bonds_Å": {"H1–H2": 0.85}, "bader_charge_e": -0.1, "bader_charges_e": {"H1": -0.05, "H2": -0.05}, "work_function_eV": {"clean": 4.45, "with_it": 4.34}, "d_band_centre_of_the_bonded_atoms_when_clean_eV": -0.11, "largest_move_of_a_slab_atom_Å": 0.05, "wavenumbers_cm-1": "137 359 372 905 1486 2865", "structure_Å": "H1 0.00 0.00 1.80; H2 0.84 0.13 1.80; Mo(s) 0.42 0.06 -0.05"}, "run_times": ["a search for a fragment's poses with the learned potential PET-MAD (86 atoms): 296 s on 16 vCPUs (AMD EPYC).", "relaxations with a learned potential, and not DFT (86 atoms): 5 s on one shared H100.", "rev-vdW-DF2 relaxation of a slab, 3 runs (84 to 86 atoms): 23 to 192 s each on 16 vCPUs (AMD EPYC, Intel Xeon).", "rev-vdW-DF2 single point on a slab, with a search for lower electronic states, 3 runs (84 to 86 atoms): 23 to 313 s each on 16 vCPUs (AMD EPYC).", "r²SCAN+rVV10 single point on a slab, with a search for lower electronic states, 2 runs (84 to 86 atoms): 89 to 305 s each on 16 vCPUs (AMD EPYC, Intel Xeon).", "optB88-vdW single point on a slab, with a search for lower electronic states, 2 runs (84 to 86 atoms): 34 to 42 s each on 16 vCPUs (AMD EPYC).", "RPBE single point on a slab, with a search for lower electronic states, 2 runs (84 to 86 atoms): 37 to 47 s each on 16 vCPUs (AMD EPYC).", "rev-vdW-DF2 force constants of an adsorbate by finite differences in the DFT code (86 atoms): 198 s on 16 vCPUs (AMD EPYC)."]}